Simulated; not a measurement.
{"formula": "NH4NiMoSe4", "space_group": "P1", "property": "magnetic ordering temperature, exchange couplings and magnons", "method": {"name": "r²SCAN+rVV10 fit to collinear orders' energies, with a classical Monte Carlo", "program": "The DFT code and UppASD 6.0.2", "known_error": "On insulators in our tests, it came within a quarter of the measured ordering temperature for 8 of 17, and was mostly too high."}, "notes": ["The couplings are from the energies of collinear orders, with the relaxed crystal held. 14 runs were made, in cells of up to 22 atoms. The k-meshes have 48 to 72 points.", "They are fitted to E = −Σ J e·e over pairs of unit vectors, so a positive J favours parallel spins. There are 7 couplings, out to 8.4 Å, which take in those of longer bonds. They have as many terms as there are energies, so nothing tests the fit.", "The Curie–Weiss temperature is much rougher than an ordering temperature, and can have the wrong sign where couplings compete.", "A coupling's neighbours are the number of such pairs that an atom of its first site has, on average.", "With the same couplings, quantum spins S would have mean-field and Curie–Weiss temperatures (S + 1)/S times as large as these classical ones.", "For Cr, Mn, Fe and Ni, r²SCAN's couplings are about 1.2 to 2.2 times too strong (judging by Alaei et al., arXiv:2504.15764). Classical spins order too low, which partly hides that in the temperature.", "The remaining notes are on the crystal's structure and ground state.", "r²SCAN's large moments can open a gap in a chalcogenide or pnictide of Fe, Co or Ni that is really a metal, as FeSe is, though a real gap may also be over twice as wide.", "r²SCAN+rVV10 can choose the wrong magnetic order, or give one to a crystal that really has none."], "caution": "Some of these results are doubtful; see the notes after them.", "structure": {"cell": {"a": 5.501, "b": 6.348, "c": 6.508, "alpha": 77.09, "beta": 64.91, "gamma": 64.73}, "sites": [["N", "1a", 0, 0, 0], ["H", "1a", 0.0599, 0.0344, 0.826], ["H", "1a", 0.1809, 0.9051, 0.039], ["H", "1a", 0.8696, 0.9053, 0.056], ["H", "1a", 0.8896, 0.1561, 0.0788], ["Ni", "1a", 0.2614, 0.4967, 0.5003], ["Mo", "1a", 0.7547, 0.4964, 0.4986], ["Se", "1a", 0.2018, 0.1807, 0.4242], ["Se", "1a", 0.396, 0.4011, 0.8116], ["Se", "1a", 0.6178, 0.5912, 0.1816], ["Se", "1a", 0.8132, 0.8095, 0.5763]], "relaxed_in": "r²SCAN+rVV10", "starting_structure": "a calculated one from the Alexandria database"}, "values": {"neel_temperature_K": null, "mean_field_temperature_K": 73, "curie_weiss_temperature_K": -31, "model_keeps_the_order": true, "magnon_bandwidth_meV": 48, "fastest_magnon_speed_km_per_s": 26, "mean_spins_with_what_they_induce_μB": {"Ni": 1.0}, "chief_couplings": [{"pair": "Ni–Ni", "distance_Å": 5.5, "neighbours": 2, "spins": "opposed", "J_meV": -8.1}, {"pair": "Ni–Ni", "distance_Å": 6.35, "neighbours": 2, "spins": "opposed", "J_meV": 0.6}, {"pair": "Ni–Ni", "distance_Å": 6.38, "neighbours": 2, "spins": "parallel", "J_meV": 1.9}, {"pair": "Ni–Ni", "distance_Å": 6.5, "neighbours": 2, "spins": "parallel", "J_meV": 0.8}, {"pair": "Ni–Ni", "distance_Å": 6.5, "neighbours": 2, "spins": "opposed", "J_meV": 0.7}, {"pair": "Ni–Ni", "distance_Å": 8.01, "neighbours": 2, "spins": "opposed", "J_meV": 0.09}, {"pair": "Ni–Ni", "distance_Å": 8.44, "neighbours": 2, "spins": "parallel", "J_meV": 0.07}]}, "ground_state": {"method": "r²SCAN+rVV10", "program": "dft", "energy_above_hull_meV_per_atom": 51, "magnetic_order": "antiferromagnetic"}, "notes_on_the_results": {"notes": ["All of one atom's couplings add up to: Ni +18.9 meV. In such a sum each counts as positive where it favours this order. In the model, parallel spins lie 13 meV per spin above this order, with the structure held.", "Cooled in UppASD, the model ends in a spiral or canted state, 0.02 meV per spin below this order. That gain is only 0.2% of the cooled state's energy. In that state the Ni–Ni pairs at 6.50 Å that are opposed in this order have a mean cosine of −0.71, and the Ni–Ni pairs at 6.50 Å that are parallel in this order have a mean cosine of +0.77. That is so near to this order that it counts as the same.", "In a classical Monte Carlo (UppASD) it orders at 25 K, against 73 K in mean field. In one direction the order has next to no stiffness, so the Monte Carlo's figure depends much on the shape of the sample that was simulated, and isn't given as a value.", "The magnons are from linear spin-wave theory without anisotropy. The long waves' speed in the slowest direction couldn't be settled."]}, "run_times": {"this_property": ["r²SCAN+rVV10 single point, 14 runs (22 atoms, spin-polarised): from 21 s (60 k-points) to 60 s (72 k-points) on 16 vCPUs, summing to 9.6 min.", "UppASD, classical Heisenberg Monte Carlo temperature scan with the model's ground state and spin waves (2 spins and 14 couplings per cell, supercells of some thousands of spins): 78 s on 16 vCPUs (AMD EPYC).", "Together these used 2.9 vCPU-hours."]}}